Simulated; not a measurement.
{"formula": "ThOSe", "space_group": "P4/nmm", "property": "the gap and the moments in a hybrid functional", "method": {"name": "a hybrid functional, starting from the crystal as relaxed in r²SCAN", "program": "dft", "settings": {"hybrid": "PBE0"}, "run_in": "PBE0", "as_run": ["The DFT code calculated the crystal as relaxed in r²SCAN, with no atom moved, in PBE0, which has 25% exact exchange at every range, with the rest of exchange and correlation from PBE."], "in_general": "Bands and any moments are made self-consistent in the hybrid from the ground state's magnetic order, with atoms held and without spin–orbit coupling. The less a crystal screens, the more exact exchange it needs. In our tests against 125 nonmagnetic solids' measured gaps, HSE06 was mostly nearer where PBE0 gave under 5 eV, which averaged 0.5 too wide. PBE0 was nearer above. Beyond 6.5 eV both fell short. The DFT code gives the levels and the moments, and our own scripts find the band edges among them."}, "notes": ["The DFT code calculated the crystal as relaxed in r²SCAN, with no atom moved, in PBE0, which has 25% exact exchange at every range, with the rest of exchange and correlation from PBE."], "structure": {"origin_choice": 2, "cell": {"a": 4.038, "c": 7.071}, "sites": [["Th", "2c", 0.25, 0.25, 0.1876], ["O", "2a", 0.75, 0.25, 0], ["Se", "2c", 0.25, 0.25, 0.6384]], "relaxed_in": "r²SCAN", "starting_structure": "a measured one from the Crystallography Open Database"}, "values": {"band_gap_by_PBE0_in_eV": 2.28}, "notes_on_the_results": {"notes": ["Band gap (PBE0): 2.28 eV, direct, at Γ. r²SCAN's own gap is 1.23 eV, and direct."]}, "run_times": {"this_calculation": ["PBE0 single point (6 atoms, 128 k-points): 18 s on 16 vCPUs (Intel Xeon)."]}}